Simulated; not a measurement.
{"formula": "RuP3", "space_group": "P-1", "property": "Seebeck coefficient against doping and temperature", "of": {"carriers": "electrons"}, "method": {"name": "Boltzmann equation at a constant relaxation time, on HSE06's bands with spin–orbit coupling, as our own script fitted them to its levels and r²SCAN's", "program": "The DFT code and BoltzTraP2 26.3.1"}, "notes": ["BoltzTraP2 interpolated the bands from 549 k-points that symmetry leaves distinct, and misses further points near the edges by about 2 meV.", "Each mass is that of one parabolic band with as many electrons and the same conductivity or Seebeck coefficient.", "The values without an axis are for grains of all orientations side by side. In so low a symmetry the axes are the conductivity's principal ones, which are found anew at each doping and temperature.", "While one sign of carrier conducts, the coefficient depends on how the relaxation time changes with energy, and not on its length. The second set of values has scattering in proportion to the density of states, which in doped crystals missed measurements by more, nearly always falling short, and sometimes had the wrong sign.", "The highest power factor is sought among the dopings of 10¹⁷ to 10²¹ per cm³ that give the coefficient the carriers' own sign, and leave the Fermi level within 0.5 eV of the gap.", "Doping only moves the Fermi level in the static crystal's bands, which is crude at 10²¹ per cm³. Phonon drag and polarons are left out, and whether the crystal can be so doped or so heated isn't calculated.", "The remaining notes are on the crystal's structure and ground state.", "The gap in r²SCAN is typically 20 to 30% too narrow, by our tests."], "caution": "Some of these results are doubtful; see the notes after them.", "structure": {"cell": {"a": 5.895, "b": 5.953, "c": 8.118, "alpha": 68.66, "beta": 70.26, "gamma": 72.78}, "sites": [["Ru", "2i", 0.2232, 0.3664, 0.0437], ["Ru", "2i", 0.2726, 0.0699, 0.6278], ["P", "2i", 0.1604, 0.7815, 0.3424], ["P", "2i", 0.1774, 0.6619, 0.7658], ["P", "2i", 0.1825, 0.0519, 0.9409], ["P", "2i", 0.3068, 0.4713, 0.5521], ["P", "2i", 0.3297, 0.0814, 0.3195], ["P", "2i", 0.3476, 0.6832, 0.0855]], "relaxed_in": "r²SCAN", "starting_structure": "a calculated one from the Materials Project"}, "values": {"net_doping_per_cm3": [1e+18, 1e+19, 1e+20, 1e+21], "seebeck_coefficient_microvolt_per_K": {"300 K": [-530, -334, -159, -58], "600 K": [-642, -445, -254, -97], "900 K": [-699, -501, -306, -126]}, "seebeck_coefficient_with_scattering_by_density_of_states_microvolt_per_K": {"300 K": [-458, -264, -92, -10], "600 K": [-559, -362, -172, -34], "900 K": [-622, -424, -230, -64]}, "seebeck_coefficient_by_axis_microvolt_per_K": {"best conducting": {"300 K": [-526, -331, -157, -71], "600 K": [-649, -452, -265, -114], "900 K": [-715, -517, -322, -142]}, "second": {"300 K": [-532, -337, -159, -42], "600 K": [-633, -435, -242, -71], "900 K": [-678, -480, -284, -99]}, "third": {"300 K": [-537, -341, -166, -51], "600 K": [-642, -445, -253, -84], "900 K": [-696, -498, -302, -120]}}, "conductivity_over_relaxation_time_1e18_per_ohm_m_s": {"300 K": [0.036, 0.36, 3.3, 21], "600 K": [0.027, 0.27, 2.6, 18], "900 K": [0.021, 0.21, 2.0, 15]}, "conductivity_over_relaxation_time_by_axis_1e18_per_ohm_m_s": {"best conducting": {"300 K": [0.052, 0.51, 4.7, 34], "600 K": [0.039, 0.38, 3.7, 30], "900 K": [0.031, 0.31, 3.1, 26]}, "second": {"300 K": [0.042, 0.42, 3.8, 21], "600 K": [0.032, 0.31, 2.9, 18], "900 K": [0.022, 0.22, 2.1, 14]}, "third": {"300 K": [0.014, 0.14, 1.3, 9.2], "600 K": [0.011, 0.11, 1.1, 7.5], "900 K": [0.0084, 0.084, 0.81, 6.1]}}, "undoped_seebeck_coefficient_microvolt_per_K": {"900 K": -364}, "undoped_seebeck_coefficient_with_scattering_by_density_of_states_microvolt_per_K": {"900 K": -854}, "undoped_seebeck_coefficient_by_axis_microvolt_per_K": {"best conducting": {"900 K": -400}, "second": {"900 K": -476}, "third": {"900 K": -53}}, "undoped_conductivity_over_relaxation_time_1e18_per_ohm_m_s": {"900 K": 8.9e-05}, "undoped_conductivity_over_relaxation_time_by_axis_1e18_per_ohm_m_s": {"best conducting": {"900 K": 0.00013}, "second": {"900 K": 8.9e-05}, "third": {"900 K": 4.7e-05}}, "undoped_carriers_of_each_sign_per_cm3": {"900 K": 2900000000000000.0}, "fermi_level_above_the_conduction_band_bottom_eV": {"300 K": [-0.09, -0.03, 0.04, 0.18], "600 K": [-0.26, -0.14, -0.01, 0.16], "900 K": [-0.45, -0.27, -0.09, 0.13]}, "conductivity_mass_in_electron_masses": {"300 K": [0.78, 0.79, 0.86, 1.3], "600 K": [1.0, 1.0, 1.1, 1.5], "900 K": [1.4, 1.4, 1.4, 1.8]}, "seebeck_mass_in_electron_masses": {"300 K": [1.3, 1.3, 1.4, 2.0], "600 K": [1.6, 1.6, 1.6, 1.7], "900 K": [1.6, 1.6, 1.7, 1.6]}, "highest_power_factor_over_relaxation_time_1e10_W_per_m_K2_s": {"300 K": 8.7, "600 K": 21, "900 K": 28}, "doping_at_that_power_factor_per_cm3": {"300 K": 2e+20, "600 K": 4e+20, "900 K": 5e+20}, "seebeck_coefficient_at_that_power_factor_microvolt_per_K": {"300 K": -112, "600 K": -155, "900 K": -177}, "gap_of_these_bands_eV": 1.91}, "ground_state": {"method": "r²SCAN", "program": "dft", "energy_above_hull_meV_per_atom": 0, "magnetic_order": "none"}, "notes_on_the_results": {"notes": ["The bands are r²SCAN's, corrected by a fit to HSE06's own levels at 64 k-points. Near the edges the fit misses a point that is left out of it by about 28 meV, on average.", "The bands have a gap of 1.91 eV, against a gap of 1.17 eV in r²SCAN with spin–orbit coupling.", "Within 0.3 eV of their bottom, the conduction bands have minima at a point near k = (0.18, 0.32, 0.5) (2 valleys). Here k is in the reciprocal axes of the conventional cell. Near the valence band's top the fit misses one of HSE06's own levels by 59 meV. Valleys with a barrier of under 15 meV between them count as one.", "The undoped values hang on the gap, and the coefficient above all on the assumption that electrons and holes have the same relaxation time. At 900 K they hold only for a perfect crystal, since a real one's defects can outnumber so few carriers. At 900 K the coefficient can be tens of μV/K off, since the sums count no state over 18 kT from the Fermi level. At 300 and 600 K the gap is too wide for the sums to give them."], "on_the_method": {"known_error": "In our only tests with gaps over 1 eV in r²SCAN, on three oxides and TiCoSb, whose gaps reach 2.2 eV, it fell short of all 14 measured coefficients, typically by a third."}}, "run_times": {"this_property": ["r²SCAN+SOC single point with band energies, 9 runs (16 atoms, 48 k-points): from 16 s (bands at 10 k-points) to 43 s (bands at 112 k-points) on 16 vCPUs (AMD EPYC), summing to 5.3 min.", "Gaussian-process model of a hybrid's correction to the bands, 5 runs: 3 to 5 s each on 4 vCPUs (AMD EPYC), summing to 18 s.", "HSE06+SOC single point with band energies, 4 runs (16 atoms, 18 k-points, light settings): from 1.9 min (bands at 12 k-points) to 2.8 min (bands at 18 k-points) on 16 vCPUs (AMD EPYC), summing to 9.1 min.", "BoltzTraP2, band interpolation and Boltzmann transport (16 atoms, 12 bands, 549 irreducible k-points): 13 s on 4 vCPUs (AMD EPYC).", "BoltzTraP2, band interpolation and search for valleys (16 atoms, 12 bands, 549 irreducible k-points): 8 s on 4 vCPUs (AMD EPYC).", "Together these used 3.9 vCPU-hours."]}}